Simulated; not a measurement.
{"material": "amorphous SiO₂/largely crystalline HfO₂ with an oxide layer of 75% Ti and 25% Tc", "family": "dipole layers between amorphous silica and largely crystalline hafnia", "design": {"dopant": "Tc", "codopant": "Ti", "share": 75}, "added_cations_1e14_per_cm2": {"Tc": 1.81, "Ti": 5.44}, "method": "Learned potentials made this structure. NEP89 quenched the two films, and PET-MAD relaxed them, and then, with every mass set to 25 u, melted the middle of the stack at 5000 K, held it at 3200 K for 4.5 ps, cooled it to 1400 K in 9 ps and then to 100 K, and relaxed it. r²SCAN at 500 eV (PAW, Γ point, dipole correction) then relaxed it for up to 12 steps, towards 0.12 eV/Å. Atoms tagged 0 stayed where the potentials put them, and those tagged 2 moved as one body. The undoped stacks' and crystalline oxides' values were calculated beforehand in the DFT code, with the same PAW files. A threshold shift is the vacuum step of a blank, which is the same stack with a layer of HfO₂, less this stack's. In trials with Tc alone, no chain of bonds joined the silica to the hafnia in 8 of 11 cells. The shift of such a cell is that of two separate faces with the oxide between them, and not of a bonded gate stack.", "check_against_measurements": "This method missed its check: for six elements, differences between mean shifts were 0.32 V off, where 0.25 was allowed and predicting no change gives 0.44. That supports a large change's direction, and not its size. The other quantities are unchecked. No measured shift was compared for Tc. Measured with Ti alone, in other stacks: about +0.25 V for 1 nm of its oxide (Maeng et al., Applied Physics Letters 96, 082905, 2010).", "limits": "There is no silicon channel, gate metal or fixed charge, and the layer was put at the interface by hand. The potentials have no explicit long-range electrostatics. PET-MAD's energies favour large dipoles more than r²SCAN's do, so it probably exaggerates differences between layers. The slab's free faces can set its gap. The melt's height is fixed by an assumed volume for each oxide, which the added thickness mostly repeats.", "note": "This is one small glass. Its step scatters from glass to glass by 0.6 to 1.2 V, depending on the layer, so only the mean of many is a prediction. A state's shares are as the DFT code divides it among the atoms, and another division would give other shares.", "zero_of_the_shifts": "The blank only adds HfO₂ to HfO₂, which should shift nothing, yet its vacuum step lies 0.26 ± 0.05 V from that of the stack with no layer, for an unknown cause. So the zero of these shifts is unsure by about that much, and those from the blank were mostly more negative than the measured ones.", "threshold_shift_of_all_cells_V": {"mean": -0.349, "standard_error": 0.079, "cells": 114, "mean_from_the_stack_with_no_layer": -0.101}, "r2SCAN": {"vacuum_step_hafnia_less_silica_eV": -0.76, "slab_gap_eV": 2.298, "highest_filled_state_shares": {"O": 0.95, "Si": 0.0, "Hf": 0.03, "Ti": 0.02, "Tc": 0.0}, "lowest_empty_state_shares": {"O": 0.5, "Si": 0.0, "Hf": 0.01, "Ti": 0.02, "Tc": 0.47}, "threshold_shift_V": -0.784, "largest_force_left_eV_per_angstrom": 0.109, "dopants": {"Tc": {"effective_coordination_number": 3.9, "oxygen_bond_angstrom": 1.711, "share_of_its_oxygens_on_Si": 0.12, "share_of_its_oxygens_on_Hf": 0.12}, "Ti": {"effective_coordination_number": 4.32, "oxygen_bond_angstrom": 1.882, "share_of_its_oxygens_on_Si": 0.23, "share_of_its_oxygens_on_Hf": 0.77}}, "Si_O_Si_bridges": 44, "oxygens_on_one_Si": 8, "O_O_bonds": 0}, "structure_from_the_learned_potentials": {"cell_angstrom": [10.5, 10.5, 30.0], "elements": "O Si Si Si O O O Si O O O O O O O Si O O Si Si O O Si O O Si O O Si O Si O Si O Si O O O Si O O O O O Si Si O O O Si O O O O Si O O Si O O O O O Si O Si O Si Si Si O O O O O Hf O Hf O O Hf Hf Hf Hf Hf O O O Hf O O O O Hf O Hf O O O O O O O O O O O O O Hf O Hf Hf O Hf Hf O O O O Hf Hf O O O Hf O O Hf O Hf Hf Hf O O O Hf O O O O Hf O O O Ti O Ti Tc Ti O O O O O O Ti O O Ti O Ti O O O O O O Tc O O", "tags": "111010100110101011000100100011101000011111101111011010101000010100111010111121111111212121222221221212221222122122211111211122211122221122122121111111111111111111111111111", "positions_angstrom": [[6.9, 1.599, 19.667], [7.404, 9.79, 10.359], [2.361, 8.05, 10.864], [6.634, 8.382, 7.618], [9.033, 9.59, 10.615], [3.826, 2.789, 8.932], [8.368, 1.77, 12.484], [9.465, 2.589, 8.385], [0.504, 2.255, 7.922], [7.965, 7.864, 15.435], [2.099, 7.548, 9.348], [0.215, 10.23, 7.879], [5.194, 7.162, 12.114], [9.564, 5.928, 6.198], [3.706, 8.963, 10.933], [0.152, 10.073, 6.244], [0.8, 5.368, 13.314], [6.892, 5.43, 11.545], [8.408, 1.641, 5.949], [4.251, 2.934, 7.393], [5.741, 6.997, 7.619], [7.228, 0.855, 10.178], [5.97, 5.375, 7.54], [7.142, 5.053, 6.477], [6.036, 6.148, 14.169], [5.689, 0.572, 6.211], [8.088, 7.968, 7.074], [10.138, 7.206, 8.508], [7.886, 2.097, 10.95], [2.533, 0.259, 19.529], [6.05, 4.507, 10.504], [8.391, 1.663, 7.583], [3.079, 4.135, 9.809], [6.766, 9.087, 9.06], [2.854, 0.858, 6.256], [1.548, 0.157, 5.584], [4.211, 0.313, 5.541], [0.934, 0.628, 10.069], [0.969, 6.371, 9.21], [3.631, 4.536, 13.792], [4.441, 4.746, 10.505], [7.956, 2.223, 17.056], [2.132, 4.091, 11.185], [4.683, 4.481, 7.094], [8.562, 8.333, 13.988], [4.925, 8.792, 11.984], [10.016, 1.342, 14.719], [9.162, 2.513, 9.998], [3.076, 2.492, 6.331], [0.696, 1.96, 15.67], [2.044, 5.07, 8.839], [6.43, 4.784, 8.976], [0.371, 5.925, 10.663], [9.149, 4.119, 7.989], [6.594, 6.497, 12.684], [2.651, 0.53, 7.866], [4.365, 8.93, 13.507], [9.586, 7.378, 6.975], [9.504, 0.503, 5.55], [8.792, 3.213, 5.55], [6.974, 1.133, 5.36], [6.615, 3.083, 10.972], [6.045, 9.573, 6.705], [9.313, 0.767, 13.392], [5.433, 1.809, 7.247], [8.686, 4.574, 6.495], [1.018, 8.823, 11.287], [0.073, 10.092, 11.017], [1.432, 5.453, 11.837], [1.196, 0.878, 8.5], [8.456, 9.931, 13.765], [10.424, 8.464, 6.078], [8.486, 2.998, 21.063], [4.902, 0.008, 20.791], [1.338, 5.118, 20.854], [8.649, 0.989, 18.615], [10.147, 1.394, 22.825], [10.288, 3.824, 20.45], [4.979, 7.938, 20.853], [1.079, 1.083, 16.98], [9.429, 4.256, 17.294], [6.695, 7.385, 19.798], [9.953, 8.987, 20.459], [6.553, 6.475, 16.36], [6.647, 5.173, 24.213], [6.211, 10.196, 15.633], [4.899, 9.125, 24.578], [10.054, 2.604, 18.749], [4.899, 7.757, 23.108], [6.618, 5.635, 20.452], [3.143, 3.922, 22.628], [6.647, 6.641, 22.819], [10.151, 3.922, 22.631], [10.147, 5.171, 24.216], [3.145, 1.393, 22.822], [9.443, 8.112, 17.098], [4.894, 3.876, 24.578], [1.4, 9.122, 24.579], [5.293, 1.647, 17.322], [10.146, 6.641, 22.823], [2.551, 6.015, 17.434], [1.399, 3.875, 24.59], [1.396, 1.064, 24.64], [8.397, 1.068, 24.639], [2.829, 8.141, 18.757], [8.394, 6.32, 24.637], [6.654, 3.92, 22.63], [4.898, 1.066, 24.632], [5.249, 3.822, 18.752], [4.898, 2.507, 23.107], [6.655, 9.17, 22.624], [3.064, 3.714, 20.485], [1.397, 7.756, 23.105], [1.396, 6.318, 24.637], [8.398, 7.758, 23.105], [1.54, 6.458, 19.357], [4.721, 7.544, 15.803], [10.43, 7.857, 18.866], [10.108, 7.852, 13.937], [5.403, 6.696, 18.152], [10.147, 10.418, 24.211], [3.329, 9.172, 20.446], [4.842, 2.859, 21.076], [8.449, 7.668, 20.971], [3.149, 6.642, 22.823], [6.65, 10.422, 24.209], [10.149, 9.171, 22.624], [3.75, 2.138, 12.417], [6.625, 3.696, 20.403], [10.358, 0.283, 19.648], [1.396, 2.509, 23.114], [8.399, 2.511, 23.112], [3.146, 10.418, 24.209], [8.402, 3.876, 24.589], [1.308, 2.549, 20.958], [1.431, 8.065, 20.94], [3.146, 5.17, 24.214], [6.651, 1.392, 22.82], [7.968, 9.9, 20.078], [4.899, 6.318, 24.64], [8.401, 9.125, 24.581], [2.789, 7.954, 16.739], [3.146, 9.17, 22.622], [0.89, 8.188, 16.275], [2.519, 6.997, 14.741], [1.39, 1.446, 18.82], [2.063, 2.168, 14.723], [4.222, 7.14, 14.098], [3.572, 2.831, 13.934], [0.605, 6.604, 14.78], [3.57, 9.939, 16.576], [10.05, 6.033, 16.134], [6.332, 9.442, 11.564], [7.817, 7.522, 12.794], [7.8, 7.194, 17.939], [2.451, 2.947, 18.733], [6.572, 0.302, 20.932], [0.221, 3.421, 16.089], [2.517, 6.739, 11.854], [6.586, 3.463, 17.329], [7.748, 4.086, 18.672], [4.271, 5.288, 18.008], [7.676, 4.774, 16.297], [0.025, 0.37, 12.414], [5.237, 4.769, 16.478], [8.901, 9.948, 17.387], [4.912, 2.343, 14.82], [10.397, 5.186, 18.835], [5.212, 10.473, 16.942], [5.782, 9.541, 18.272], [3.469, 5.519, 19.746]]}, "structure_after_r2SCAN": {"cell_angstrom": [10.5, 10.5, 30.0], "elements": "O Si Si Si O O O Si O O O O O O O Si O O Si Si O O Si O O Si O O Si O Si O Si O Si O O O Si O O O O O Si Si O O O Si O O O O Si O O Si O O O O O Si O Si O Si Si Si O O O O O Hf O Hf O O Hf Hf Hf Hf Hf O O O Hf O O O O Hf O Hf O O O O O O O O O O O O O Hf O Hf Hf O Hf Hf O O O O Hf Hf O O O Hf O O Hf O Hf Hf Hf O O O Hf O O O O Hf O O O Ti O Ti Tc Ti O O O O O O Ti O O Ti O Ti O O O O O O Tc O O", "tags": "111010100110101011000100100011101000011111101111011010101000010100111010111121111111212121222221221212221222122122211111211122211122221122122121111111111111111111111111111", "positions_angstrom": [[6.891, 1.773, 19.485], [7.412, 9.859, 10.316], [2.367, 8.085, 10.768], [6.634, 8.382, 7.618], [9.035, 9.65, 10.591], [3.826, 2.789, 8.932], [8.366, 1.808, 12.43], [9.465, 2.589, 8.385], [0.504, 2.255, 7.922], [7.976, 7.946, 15.291], [2.096, 7.562, 9.262], [0.215, 10.23, 7.879], [5.203, 7.305, 12.001], [9.564, 5.928, 6.198], [3.695, 9.025, 10.79], [0.152, 10.073, 6.244], [0.837, 5.429, 13.267], [6.844, 5.475, 11.507], [8.408, 1.641, 5.949], [4.251, 2.934, 7.393], [5.741, 6.997, 7.619], [7.248, 0.918, 10.071], [5.97, 5.375, 7.54], [7.142, 5.053, 6.477], [5.998, 6.283, 14.068], [5.689, 0.572, 6.211], [8.088, 7.968, 7.074], [10.138, 7.206, 8.508], [7.879, 2.133, 10.912], [2.519, 0.416, 19.389], [6.026, 4.515, 10.494], [8.391, 1.663, 7.583], [3.068, 4.14, 9.786], [6.766, 9.087, 9.06], [2.854, 0.858, 6.256], [1.548, 0.157, 5.584], [4.211, 0.313, 5.541], [0.946, 0.658, 10.063], [0.974, 6.373, 9.175], [3.567, 4.464, 13.578], [4.423, 4.761, 10.478], [7.98, 2.382, 16.893], [2.12, 4.102, 11.151], [4.683, 4.481, 7.094], [8.576, 8.388, 13.846], [4.903, 8.926, 11.862], [9.973, 1.401, 14.665], [9.172, 2.551, 9.991], [3.076, 2.492, 6.331], [0.667, 2.056, 15.561], [2.049, 5.073, 8.803], [6.43, 4.784, 8.976], [0.385, 5.946, 10.629], [9.149, 4.119, 7.989], [6.567, 6.598, 12.585], [2.651, 0.53, 7.866], [4.3, 9.096, 13.36], [9.586, 7.378, 6.975], [9.504, 0.503, 5.55], [8.792, 3.213, 5.55], [6.974, 1.133, 5.36], [6.597, 3.102, 10.976], [6.045, 9.573, 6.705], [9.311, 0.817, 13.332], [5.433, 1.809, 7.247], [8.686, 4.574, 6.495], [1.021, 8.838, 11.218], [0.082, 10.118, 10.999], [1.46, 5.491, 11.791], [1.196, 0.878, 8.5], [8.452, 9.98, 13.652], [10.424, 8.464, 6.078], [8.485, 3.153, 20.886], [4.897, 0.17, 20.579], [1.346, 5.273, 20.691], [8.649, 1.145, 18.469], [10.142, 1.569, 22.649], [10.278, 3.989, 20.278], [4.976, 8.099, 20.676], [1.059, 1.209, 16.879], [9.435, 4.395, 17.132], [6.692, 7.543, 19.633], [9.957, 9.148, 20.299], [6.562, 6.614, 16.23], [6.642, 5.348, 24.038], [6.197, 10.351, 15.391], [4.894, 9.3, 24.402], [10.044, 2.767, 18.587], [4.894, 7.932, 22.932], [6.61, 5.795, 20.266], [3.138, 4.098, 22.452], [6.642, 6.816, 22.643], [10.146, 4.098, 22.455], [10.142, 5.347, 24.04], [3.14, 1.569, 22.646], [9.451, 8.266, 16.96], [4.889, 4.051, 24.402], [1.395, 9.297, 24.404], [5.318, 1.788, 17.137], [10.141, 6.817, 22.647], [2.542, 6.197, 17.258], [1.394, 4.05, 24.414], [1.391, 1.24, 24.464], [8.392, 1.243, 24.463], [2.827, 8.316, 18.589], [8.389, 6.495, 24.461], [6.649, 4.096, 22.454], [4.893, 1.241, 24.456], [5.266, 3.973, 18.57], [4.893, 2.682, 22.931], [6.65, 9.345, 22.448], [3.055, 3.876, 20.314], [1.392, 7.932, 22.929], [1.391, 6.494, 24.461], [8.393, 7.934, 22.93], [1.534, 6.606, 19.199], [4.74, 7.761, 15.688], [10.435, 8.019, 18.704], [10.117, 7.907, 13.767], [5.391, 6.829, 17.991], [10.142, 10.594, 24.035], [3.329, 9.328, 20.286], [4.838, 3.028, 20.897], [8.44, 7.844, 20.792], [3.144, 6.818, 22.647], [6.645, 10.597, 24.034], [10.144, 9.346, 22.448], [3.67, 2.037, 12.233], [6.623, 3.854, 20.232], [10.338, 0.452, 19.511], [1.392, 2.685, 22.938], [8.394, 2.686, 22.936], [3.141, 10.593, 24.033], [8.397, 4.052, 24.413], [1.295, 2.707, 20.775], [1.425, 8.221, 20.769], [3.141, 5.346, 24.038], [6.646, 1.568, 22.644], [7.964, 10.08, 19.924], [4.894, 6.494, 24.464], [8.396, 9.3, 24.405], [2.778, 8.144, 16.596], [3.142, 9.345, 22.447], [0.88, 8.338, 16.097], [2.553, 7.122, 14.612], [1.389, 1.616, 18.702], [2.019, 2.164, 14.57], [4.243, 7.34, 14.007], [3.519, 2.772, 13.736], [0.63, 6.712, 14.673], [3.565, 10.128, 16.399], [10.056, 6.168, 16.01], [6.314, 9.593, 11.514], [7.809, 7.597, 12.655], [7.806, 7.338, 17.795], [2.447, 3.114, 18.558], [6.568, 0.479, 20.762], [0.224, 3.544, 15.914], [2.547, 6.772, 11.749], [6.594, 3.605, 17.16], [7.752, 4.247, 18.497], [4.258, 5.425, 17.815], [7.677, 4.921, 16.134], [0.047, 0.403, 12.391], [5.218, 4.911, 16.293], [8.885, 10.087, 17.255], [4.866, 2.322, 14.632], [10.399, 5.344, 18.672], [5.232, 10.623, 16.723], [5.808, 9.675, 18.036], [3.46, 5.662, 19.559]]}, "run_times": ["melt and quench of 2 cells with the learned potential PET-MAD, 64 runs (171 atoms): 2,274 to 5,690 s each on 4 vCPUs (AMD EPYC, Intel Xeon).", "r²SCAN relaxation, 128 runs (171 atoms): 137 to 883 s each on 16 vCPUs (AMD EPYC, Intel Xeon).", "HSE06 single point, 3 runs (171 atoms): 1,009 to 1,162 s each on 16 vCPUs (AMD EPYC)."]}